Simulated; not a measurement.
{"formula": "Ag3VTe4", "space_group": "P-43m", "property": "Raman spectrum", "method": {"name": "harmonic modes at Γ, from force constants by displacements in r²SCAN+rVV10, and Born charges and Raman tensors by perturbation theory in r²SCAN, with Placzek's formula for a powder's areas at 532 nm and 300 K, off resonance", "program": "The DFT code, with our own scripts for the modes, their symmetries and their areas", "known_error": "In our tests on 40 insulators, half of 110 measured Raman lines were met within 1.4%, and nine in ten within 7%; the line of largest area was the one that is measured strongest in 8 of 10 crystals (whose spectra we took from memory), and no efficiency was set against a measured one."}, "notes": ["Strongest means of largest area. Widths aren't calculated, and a narrow line may stand taller.", "Only a few kinds of bond are examined in naming a mode's motion, so it may also stretch others.", "Polar modes are given at their transverse frequencies, with only the Raman area that is scattered within about 15 cm⁻¹ of those. Their longitudinal and oblique waves scatter at other frequencies, and are left out of the lines, the total and the shares.", "Stability away from Γ wasn't calculated.", "The values leave out spin–orbit coupling.", "The remaining notes are on the crystal's structure and ground state.", "r²SCAN+rVV10 puts Cu's and Ag's filled d levels too high, so such a compound's gap is typically 0.6 to 1.1 eV too narrow, and can close."], "caution": "Some of these results are doubtful; see the notes after them.", "values": {"lines_allowed_by_symmetry": 6, "strongest_line_cm-1": 147, "strongest_line_percent_of_area": 50, "strongest_line_efficiency_1e-9_per_cm_per_sr": 10000, "total_efficiency_1e-9_per_cm_per_sr": 20000, "lines": [{"frequency_cm-1": 73, "symmetry": "T2", "area_percent_of_strongest": 4, "kinetic_energy_and_motion": "Te 57%, Ag 41%"}, {"frequency_cm-1": 126, "symmetry": "T2", "area_percent_of_strongest": 18, "kinetic_energy_and_motion": "Ag 74%, Te 17%; stretches Ag–Te"}, {"frequency_cm-1": 142, "symmetry": "E", "area_percent_of_strongest": 69, "kinetic_energy_and_motion": "Te 100%"}, {"frequency_cm-1": 147, "symmetry": "A1", "area_percent_of_strongest": 100, "kinetic_energy_and_motion": "Te 100%"}, {"frequency_cm-1": 164, "symmetry": "T2", "area_percent_of_strongest": "<1", "kinetic_energy_and_motion": "Te 53%, Ag 47%; stretches Ag–Te"}, {"frequency_cm-1": 258, "symmetry": "T2", "area_percent_of_strongest": 10, "kinetic_energy_and_motion": "V 83%, Te 15%; stretches V–Te"}], "optical_modes_by_where_symmetry_allows_them": {"Raman": "A1 + E", "Raman and infrared": "4T2", "neither Raman nor infrared": "2T1"}, "mean_electronic_permittivity": 8.23}, "structure": {"cell": {"a": 6.316}, "sites": [["Ag", "3c", 0, 0.5, 0.5], ["V", "1b", 0.5, 0.5, 0.5], ["Te", "4e", 0.2602, 0.2602, 0.2602]], "relaxed_in": "r²SCAN+rVV10", "starting_structure": "a calculated one, made by putting other elements into a structure from the Materials Project or the Crystallography Open Database and relaxing it with the learned potential PET-OMat"}, "ground_state": {"method": "r²SCAN+rVV10", "program": "dft", "energy_above_hull_meV_per_atom": 105, "magnetic_order": "none"}, "notes_on_the_results": {"notes": ["The line at 142 cm⁻¹ is 69% as strong as the strongest, so the calculation's error could make them change places.", "In the vibration at 147 cm⁻¹, with the largest move of an atom taken as 0.1 Å, the first-order changes of length include +0.10 Å for V–Te (2.62 Å long) and +0.03 Å for Ag–Te (2.70 Å long).", "With a least direct gap of only 0.91 eV in r²SCAN+rVV10, the Raman strengths are rough, and in our test a gap of 1.2 eV gave ZnO the wrong strongest line. They grow fast as a gap narrows, so any error in the gap shows in them, and a laser of 2.33 eV that is near the real gap, or above it, gives other strengths, by resonance."]}, "run_times": {"this_property": ["r²SCAN+rVV10 finite-difference Γ-point phonons with their ground state (8 atoms, 5×5×5 k-mesh): 24 s on 16 vCPUs (AMD EPYC).", "r²SCAN DFPT permittivity and Born charges with their ground state (8 atoms, 5×5×5 k-mesh, further k-points of its own for the field's response): 22 s on 16 vCPUs (AMD EPYC).", "r²SCAN DFPT Raman tensors and χ⁽²⁾ with their ground state (8 atoms, 4×4×4 k-mesh, 6×6×6 k-mesh for the density and further k-points of its own for the field's response): 72 s on 16 vCPUs (AMD EPYC).", "Together these used 31 vCPU-minutes."]}}